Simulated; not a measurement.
{"formula": "MgZnTi2O6", "space_group": "R3", "property": "band gap", "method": {"name": "HSE06, without phonons or spin–orbit coupling, but for the values that name the coupling", "program": "dft"}, "notes": ["HSE06's band edges were sought on its k-mesh, at points where the ground state's bands lie at or near their edges, and where its own levels pointed to a narrower gap. So a place that symmetry doesn't fix is usually taken from those bands, and is only rough.", "Coordinates of k are in the reciprocal axes of the conventional cell."], "values": {"band_gap_eV": 4.98, "gap_type": "indirect", "valence_top_at": "near k = (0, 0, 0.5)", "conduction_bottom_at": "near k = (0.49, −0.39, 0.47)", "least_direct_gap_eV": 5.03, "least_direct_gap_at": "near k = (0.02, 0.44, 0.34)", "band_gap_with_spin_orbit_eV": 4.97}, "structure": {"cell": {"a": 5.06, "c": 13.89}, "sites": [["Mg", "3a", 0, 0, 0], ["Zn", "3a", 0, 0, 0.2847], ["Ti", "3a", 0, 0, 0.4995], ["Ti", "3a", 0, 0, 0.7895], ["O", "9b", 0.0167, 0.6482, 0.0669], ["O", "9b", 0.0399, 0.3506, 0.5592]], "relaxed_in": "r²SCAN", "starting_structure": "a calculated one from the Materials Project"}, "ground_state": {"method": "r²SCAN", "program": "dft", "energy_above_hull_meV_per_atom": 4, "band_gap_eV": 3.69, "magnetic_order": "none"}, "notes_on_the_results": {"notes": ["The gap with spin–orbit coupling is HSE06's, less the 0.01 eV that the coupling takes from the gap in r²SCAN on this structure."], "on_the_method": {"known_error": "In our tests on 35 oxides of early transition metals to which it gave over 4 eV, HSE06's gap was always wider than the measured one, mostly an edge of absorption, by 1.0 eV on average."}}, "run_times": {"this_property": ["HSE06 single point with band energies (10 atoms, 4×4×4 k-mesh, bands at 5 k-points): 11 s on 16 vCPUs (AMD EPYC).", "r²SCAN+SOC single point with band energies (10 atoms, 98 k-points, with a search for the band edges over many further k-points): 14 s on 16 vCPUs (AMD EPYC).", "Together these used 6.7 vCPU-minutes.", "Of these, the runs added for a study of the band edges with spin–orbit coupling (methods run: r²SCAN+SOC) used 3.7 vCPU-minutes.", "A calculation may also rest on runs that weren't added for it."]}}